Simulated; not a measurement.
{"formula": "HfSe2", "space_group": "P-3m1", "property": "self-trapping of a carrier as a small polaron", "of": {"carrier": "electron"}, "method": {"name": "r²SCAN+rVV10 supercell at one k-point, searched from several distortions in PBEsol, with the carrier's self-interaction avoided by taking its energy from an orbital of the distorted, neutral cell and its forces from a run with a twentieth of it", "program": "VASP 6.6.1, with our DFT code for the permittivities", "known_error": "In 34 cases in oxides and halides, of which only three were free holes, it agreed with measurement on whether a carrier traps itself."}, "notes": ["A starting distortion around a single atom was calculated for Hf, and for no other element.", "The values leave out spin–orbit coupling.", "The remaining notes are on the crystal's structure and ground state.", "With spin–orbit coupling a gap in r²SCAN+rVV10 is usually too narrow, so it needn't be nearer the real one than the gap without."], "caution": "The crystal's structure or ground state is in some doubt; see the notes after the results.", "values": {"trapping_energy_eV": 0.0}, "structure": {"cell": {"a": 3.752, "c": 6.207}, "sites": [["Hf", "1a", 0, 0, 0], ["Se", "2d", "1/3", "2/3", 0.2511]], "relaxed_in": "r²SCAN+rVV10", "starting_structure": "a calculated one from the Materials Project"}, "ground_state": {"method": "r²SCAN+rVV10", "program": "our DFT code", "energy_above_hull_meV_per_atom": 0, "magnetic_order": "none"}, "notes_on_the_results": {"notes": ["The supercell has 54 atoms, and its images lie 11.3 Å apart. In that cell, at one mean-value k-point, away from Γ, VASP relaxed two starting distortions with PBEsol, in which none bound the electron, and then the likeliest of them with r²SCAN+rVV10. In r²SCAN+rVV10, at that k-point, the undistorted cell's lowest empty orbital is 82% on Hf and 18% on Se, counting only what lies within spheres about the atoms, which would miss much of it if it is s-like.", "No self-trapped electron was found. From the likeliest starting structure it spread too far to count as localised in both functionals, even when the forces that it exerts on the atoms were artificially increased. So the trapping energy is given as 0. A large polaron, wider than the cell, isn't ruled out.", "The remaining notes are on the crystal's structure and ground state.", "At its size, the gap in r²SCAN+rVV10 is typically 20 to 40% too narrow, by our tests, and can be under half the real one."]}, "run_times": {"this_property": ["Our DFT code, r²SCAN single point, 2 runs (3 atoms): 5 s (144 k-points) and 8 s (600 k-points) on 4 vCPUs (AMD EPYC).", "Our DFT code, r²SCAN single point with band energies, 3 runs (3 atoms, 320 k-points): from 5 s (bands at 15 k-points) to 7 s (bands at 207 k-points) on 4 vCPUs (AMD EPYC), summing to 18 s.", "Our DFT code, r²SCAN DFPT Γ-point phonons, permittivity and Born charges with their ground state (3 atoms, 243 k-points, 1,125-point k-mesh for the density and further k-points of its own for the field's response): 58 s on 4 vCPUs (AMD EPYC)."]}}